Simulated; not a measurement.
{"formula": "CuPdO3", "space_group": "Cmmm", "property": "magnetic ordering temperature, exchange couplings and magnons", "method": {"name": "r²SCAN+U (U = 3 eV on Cu) fit to collinear orders' energies, with a classical Monte Carlo", "program": "The DFT code and UppASD 6.0.2", "known_error": "Our tests had too few crystals with such spins to give its error."}, "notes": ["The couplings are from the energies of collinear orders, with the relaxed crystal held. 28 runs were made, in cells of up to 30 atoms. The k-meshes have 192 to 504 points.", "The magnons are from linear spin-wave theory without anisotropy.", "Without a U, this fit gave KCuF₃ five times its measured temperature, so with spins on Cu its temperatures may be far too high.", "The Curie–Weiss temperature is much rougher than an ordering temperature, and can have the wrong sign where couplings compete.", "A coupling's neighbours are the number of such pairs that an atom of its first site has, on average.", "With the same couplings, quantum spins S would have mean-field and Curie–Weiss temperatures (S + 1)/S times as large as these classical ones.", "With a U the couplings and magnons may still be too strong. Classical spins order too low, which can hide that in the temperature.", "An element's sites are numbered as they come in the structure.", "The remaining notes are on the crystal's structure and ground state.", "In our tests on ten oxides and oxychlorides of divalent Cu, the gap in r²SCAN with a U missed measured ones by 0.4 eV on average, and was from 1.0 too narrow to 0.4 too wide.", "r²SCAN+U can choose the wrong magnetic order, or give one to a crystal that really has none.", "Where Cu is beyond divalent, the gap and the moments can be false: r²SCAN with a U gave both to LaCuO₃, whose films are paramagnetic metals (Wang et al., arXiv:2504.07369, 2025)."], "values": {"neel_temperature_K": 78, "mean_field_temperature_K": 102, "curie_weiss_temperature_K": -47, "model_keeps_the_order": true, "magnon_bandwidth_meV": 77, "fastest_magnon_speed_km_per_s": 19, "slowest_magnon_speed_km_per_s": 14, "mean_spins_with_what_they_induce_μB": {"Cu1": 1.0, "Cu2": 1.0}, "chief_couplings": [{"pair": "Cu1–Cu1", "distance_Å": 3.06, "neighbours": 2, "spins": "opposed", "J_meV": -7.37}, {"pair": "Cu1–Cu1", "distance_Å": 6.05, "neighbours": 4, "spins": "opposed", "J_meV": -1.35}, {"pair": "Cu1–Cu1", "distance_Å": 6.12, "neighbours": 2, "spins": "parallel", "J_meV": -1.15}, {"pair": "Cu1–Cu1", "distance_Å": 6.78, "neighbours": 8, "spins": "parallel", "J_meV": 0.28}, {"pair": "Cu1–Cu1", "distance_Å": 7.06, "neighbours": 2, "spins": "parallel", "J_meV": -0.48}, {"pair": "Cu2–Cu2", "distance_Å": 3.06, "neighbours": 2, "spins": "opposed", "J_meV": -5.41}, {"pair": "Cu2–Cu2", "distance_Å": 6.05, "neighbours": 4, "spins": "opposed", "J_meV": 0.27}, {"pair": "Cu2–Cu2", "distance_Å": 6.12, "neighbours": 2, "spins": "parallel", "J_meV": -0.62}, {"pair": "Cu2–Cu2", "distance_Å": 6.78, "neighbours": 8, "spins": "parallel", "J_meV": 1.29}, {"pair": "Cu2–Cu2", "distance_Å": 7.06, "neighbours": 2, "spins": "parallel", "J_meV": -1.09}, {"pair": "Cu1–Cu2", "distance_Å": 3.53, "neighbours": 2, "spins": "parallel", "J_meV": 1.48}, {"pair": "Cu1–Cu2", "distance_Å": 4.67, "neighbours": 4, "spins": "opposed", "J_meV": -1.2}, {"pair": "Cu1–Cu2", "distance_Å": 4.91, "neighbours": 2, "spins": "opposed", "J_meV": 0.24}, {"pair": "Cu1–Cu2", "distance_Å": 5.78, "neighbours": 4, "spins": "parallel", "J_meV": 0.31}]}, "structure": {"cell": {"a": 7.06, "b": 9.819, "c": 3.058}, "sites": [["Cu", "2a", 0, 0, 0], ["Cu", "2b", 0.5, 0, 0], ["Pd", "4f", 0.25, 0.25, 0.5], ["O", "4j", 0, 0.143, 0.5], ["O", "8p", 0.1962, 0.3723, 0]], "relaxed_in": "r²SCAN+U (U = 3 eV on Cu)", "starting_structure": "a calculated one from the Alexandria database"}, "ground_state": {"method": "r²SCAN+U", "program": "dft", "energy_above_hull_meV_per_atom": 0, "magnetic_order": "antiferromagnetic"}, "notes_on_the_results": {"notes": ["They are fitted to E = −Σ J e·e over pairs of unit vectors, so a positive J favours parallel spins. There are 15 couplings, out to 7.1 Å, which take in those of longer bonds. Of the couplings, 1 is too small to tell from none, and taken as none. The fit misses the energies by 0.15 meV per spin, where those energies span 25 meV per spin.", "All of one atom's couplings add up to: Cu1 +27.6, Cu2 +25.2 meV. In such a sum each counts as positive where it favours this order. In the model, parallel spins lie 19 meV per spin above this order, with the structure held.", "In the model this order is stable against every small turn, so no spiral, canting or other order lies lower."]}, "run_times": {"this_property": ["r²SCAN+U single point, 28 runs (spin-polarised): from 20 s (10 atoms, 504 k-points) to 99 s (20 atoms, 294 k-points) on 16 vCPUs (Intel Xeon), summing to 21 min.", "UppASD, classical Heisenberg Monte Carlo temperature scan with the model's ground state and spin waves (4 spins and 60 couplings per cell, supercells of some thousands of spins): 20 s on 16 vCPUs (Intel Xeon).", "Together these used 5.8 vCPU-hours."]}}